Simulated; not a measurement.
{"formula": "C4N5S3Cl3", "space_group": "P2_1/m", "property": "Bader charges", "method": {"name": "r²SCAN+rVV10, with Bader's analysis of the density", "program": "our DFT code", "known_error": "In our tests on over 100 crystals, our DFT code's and VASP's mean charges of an element differed by 0.01 e in the median, and by about 0.3 e at most, in perchlorates, where our DFT code's match a calculation with all the electrons."}, "notes": ["Sites are numbered by element in the order of the structure's list, and are given only where an element's atoms differ by 0.05 e or more.", "A Bader charge is not an oxidation state: in a salt it's usually smaller, and in an alloy it also counts how the atoms share the space.", "Our own script averages the atoms' charges, and gives any maximum of the density on a bond between two like atoms of a non-metal or metalloid to those atoms."], "caution": "The crystal's structure or ground state is in some doubt; see the notes after the results.", "values": {"mean_charges_e": {"C": 0.99, "N": -1.33, "S": 1.12, "Cl": -0.22}, "charges_of_unlike_sites_e": {"C1": 1.19, "C2": 1.11, "C3": 1.13, "C4": 0.53, "N1": -1.33, "N2": -1.24, "N3": -1.32, "N4": -1.26, "N5": -1.51, "S1": 1.53, "S2": 1.44, "S3": 0.37, "Cl1": -0.17, "Cl2": -0.24}, "mean_basin_volumes_Å3": {"C": 6.4, "N": 15.6, "S": 20.1, "Cl": 28.3}}, "structure": {"cell": {"a": 8.609, "b": 6.673, "c": 9.322, "beta": 111.35}, "sites": [["C", "2e", 0.0505, 0.25, 0.3736], ["C", "2e", 0.1313, 0.25, 0.6778], ["C", "2e", 0.254, 0.25, 0.6061], ["C", "2e", 0.927, 0.25, 0.4465], ["N", "2e", 0.1972, 0.25, 0.8312], ["N", "2e", 0.211, 0.25, 0.4518], ["N", "2e", 0.4109, 0.25, 0.7066], ["N", "2e", 0.9656, 0.25, 0.5954], ["N", "2e", 0.9854, 0.25, 0.2156], ["S", "2e", 0.0771, 0.25, 0.1031], ["S", "2e", 0.3975, 0.25, 0.8753], ["S", "2e", 0.7201, 0.25, 0.3167], ["Cl", "2e", 0.5961, 0.25, 0.4611], ["Cl", "4f", 0.2517, 0.0134, 0.1619]], "relaxed_in": "r²SCAN+rVV10", "starting_structure": "a measured one from the Crystallography Open Database"}, "ground_state": {"method": "r²SCAN+rVV10", "program": "our DFT code", "energy_above_hull_meV_per_atom": 252, "magnetic_order": "none"}, "notes_on_the_results": {"notes": ["The remaining notes are on the crystal's structure and ground state.", "In our tests on crystals of molecules, so narrow a gap in r²SCAN+rVV10 was typically 25 to 40% narrower than HSE06's, which may itself be too narrow."]}, "run_times": {"this_property": ["Our DFT code, r²SCAN+rVV10 single point with Bader charges (30 atoms, 72 k-points): 28 s on 16 vCPUs (Intel Xeon)."]}}